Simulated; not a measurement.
{"formula": "LaNiRhAsP", "space_group": "P4/nmm", "property": "plasma frequency and Fermi velocity", "method": {"name": "r²SCAN", "program": "The DFT code and BoltzTraP2 26.3.1", "known_error": "In our tests on 28 metals, its plasma frequencies missed the measured ones by 13% in the median and were mostly too high, most of all in the magnets Fe and FeSn, at 1.7 and 2.6 times the measured."}, "notes": ["BoltzTraP2 interpolated the bands from 1088 irreducible k-points. The sums over the Fermi surface are at 300 K, without spin–orbit coupling. The plasma frequency is Drude's, unscreened. All electrons are taken to have one mean free path λ, which isn't calculated. Correlations that make electrons heavier are left out.", "These are the figures of the magnetic order that is given, and can change much with that order."], "caution": "The crystal's structure or ground state is in some doubt; see the notes after the results.", "structure": {"origin_choice": 2, "cell": {"a": 4.193, "c": 9.564}, "sites": [["La", "2c", 0.25, 0.25, 0.2525], ["Ni", "2c", 0.25, 0.25, 0.6234], ["Rh", "2a", 0.75, 0.25, 0], ["As", "2b", 0.75, 0.25, 0.5], ["P", "2c", 0.25, 0.25, 0.8629]], "relaxed_in": "r²SCAN", "starting_structure": "a calculated one from the Open Quantum Materials Database"}, "values": {"plasma_frequency_eV": 2.75, "rms_fermi_velocity_1e5_m_per_s": 4.03, "resistivity_times_mean_free_path_1e-16_ohm_m2": 29.9, "lowest_plasma_frequency_eV": 2.33, "highest_plasma_frequency_eV": 2.94, "resistivity_times_mean_free_path_along_best_axis_1e-16_ohm_m2": 24.2, "resistivity_times_mean_free_path_along_worst_axis_1e-16_ohm_m2": 55.9}, "ground_state": {"method": "r²SCAN", "program": "dft", "energy_above_hull_meV_per_atom": 86, "magnetic_order": "antiferromagnetic", "kind_of_order_is_decided_in_this_method": false}, "notes_on_the_results": {"notes": ["The plasma frequency is 2.94 eV in the ab plane and 2.33 along c, with a root mean square of 2.75. On their own k-mesh, these sums have 0.30 states per eV and atom at the Fermi level.", "The resistivity times λ is 24.2 × 10⁻¹⁶ Ω m² in the ab plane and 55.9 along c, with a harmonic mean of 29.9.", "The remaining notes are on the crystal's structure and ground state.", "The magnetic order is undecided, since the lowest states are too close to rank with confidence. DFT often gives a metal weak moments that the real one lacks, so this one's may not be real."]}, "run_times": {"this_property": ["r²SCAN single point with band energies, 12 runs (20 atoms, 288 k-points, spin-polarised): from 32 s (bands at 40 k-points) to 2.4 min (bands at 363 k-points) on 16 vCPUs (AMD EPYC), summing to 19 min.", "BoltzTraP2, band interpolation and Boltzmann transport, 5 runs (20 atoms, 20 bands): from 3 s (84 irreducible k-points) to 13 s (1,088 irreducible k-points) on 4 vCPUs (AMD EPYC), summing to 31 s.", "Together these used 5.1 vCPU-hours."]}}